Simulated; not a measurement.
{"formula": "Hf6Zr3N", "space_group": "Cmc2_1", "property": "orbital make-up of the electronic states", "method": {"name": "r²SCAN, with Löwdin's projections of the states", "program": "our DFT code", "known_error": "In our tests on 61 crystals, our DFT code and VASP agreed within 0.05 eV on a centre and 1 point on a share nine times in ten, but another choice of orbitals often changes a share by 10 to 60% of itself, and typically moves a centre by 0.1 eV, or by 0.3 for an early metal's d and 0.7 for a metal's p."}, "notes": ["Our DFT code projects the states on free atoms' orbitals, made orthogonal by Löwdin's method, and our own script averages over energy, so counts and shares are approximate.", "A shell's centre is the mean energy of the middle 80% of its filled states, over all its element's atoms, and its marks are the means around their 10% and 90% points. Its count includes its share of the bonds, so a formally empty shell has one too.", "What a shell has below the lowest energy that is counted, as in the 2s bands of N, O and F, is left out, so its count can be short.", "Energies are from the Fermi level, and states are counted down to −12 eV. A shell may have gaps between its marks, so its centre is a mean and needn't be a level. Weight in a distant band can pull a mark far out, and the centre too.", "Densities of states are of both spins, and are converged to about 5%, except beside narrow peaks and in dips. Those at the Fermi level are averaged over about 0.1 eV, so beside a steep edge they take in its tail.", "The rest of the states lies in shells that aren't named, such as most elements' outer s, or in no orbital, as between the atoms. Most metals' empty p shells aren't projected on, so their neighbours' counts and shares take in part of that weight.", "These states are calculated without spin–orbit coupling, which would split Hf 5d."], "structure": {"cell": {"a": 9.725, "b": 16.725, "c": 5.119}, "sites": [["Hf", "4a", 0, 0.0578, 0], ["Hf", "4a", 0, 0.276, 0.4943], ["Hf", "8b", 0.1643, 0.2213, 0.9992], ["Hf", "8b", 0.1654, 0.4442, 0.4911], ["Zr", "4a", 0, 0.3909, 0.9898], ["Zr", "8b", 0.1644, 0.1105, 0.4958], ["N", "4a", 0, 0.1676, 0.2441]], "relaxed_in": "r²SCAN", "starting_structure": "a calculated one from the Alexandria database"}, "values": {"filled_shells": {"Hf 5d": {"electrons_per_atom": 2.9, "centre_eV": -1.59, "lower_mark_eV": -3.9, "upper_mark_eV": -0.4}, "Zr 4d": {"electrons_per_atom": 3.0, "centre_eV": -1.6, "lower_mark_eV": -3.8, "upper_mark_eV": -0.4}, "N 2p": {"electrons_per_atom": 4.1, "centre_eV": -5.13, "lower_mark_eV": -5.9, "upper_mark_eV": -2.4}}, "states_at_the_fermi_level_per_eV_per_atom": 0.64, "mean_states_per_eV_per_atom_in_ranges_from_the_fermi_level": {"−1.5 to 0 eV": 1.03, "−0.3 to 0 eV": 0.66, "0 to 0.3 eV": 0.59, "0 to 1.5 eV": 1.05}, "shares_at_the_fermi_level_percent": {"Hf 5d": 56, "Zr 4d": 30, "N 2p": 1, "the rest": 13}, "states_at_the_fermi_level_per_eV_per_atom_of_its_element": {"Hf 5d": 0.6, "Zr 4d": 0.64, "N 2p": 0.043}}, "ground_state": {"method": "r²SCAN", "program": "our DFT code", "energy_above_hull_meV_per_atom": 21, "magnetic_order": "none"}, "notes_on_the_results": {"notes": ["Within 1.5 eV of the Fermi level the density of states, per eV and atom and averaged over about 0.1 eV, is highest (1.45) at the upper end of that range. Within 1.5 eV of the Fermi level it is lowest (0.58) at +0.20 eV."]}, "run_times": {"this_property": ["Our DFT code, r²SCAN single point with density of states (20 atoms, 175 k-points, 832-point k-mesh for the density of states): 4.0 min on 16 vCPUs (AMD EPYC)."]}}